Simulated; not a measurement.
{"formula": "Ca4Ta2O9", "space_group": "P6_3/m", "property": "Bader charges", "method": {"name": "r²SCAN, with Bader's analysis of the density", "program": "our DFT code", "known_error": "In our tests on over 100 crystals, our DFT code's and VASP's mean charges of an element differed by 0.01 e in the median, and by about 0.3 e at most, in perchlorates, where our DFT code's match a calculation with all the electrons."}, "notes": ["Sites are numbered by element in the order of the structure's list, and are given only where an element's atoms differ by 0.05 e or more.", "A Bader charge is not an oxidation state: in a salt it's usually smaller, and in an alloy it also counts how the atoms share the space.", "Our own script averages the atoms' charges, and gives any maximum of the density on a bond between two like atoms of a non-metal or metalloid to those atoms.", "The values leave out spin–orbit coupling.", "The remaining notes are on the crystal's structure and ground state.", "In a wide-gap oxide of Ti, V, Nb, Ta, Mo or W, the gap in r²SCAN is typically 0 to 15% below the measured edge of absorption, by our tests."], "caution": "The crystal's structure or ground state is in some doubt; see the notes after the results.", "structure": {"cell": {"a": 5.655, "c": 15.022}, "sites": [["Ca", "2a", 0, 0, 0.25], ["Ca", "2b", 0, 0, 0], ["Ca", "4f", "1/3", "2/3", 0.1424], ["Ta", "4f", "1/3", "2/3", 0.6499], ["O", "6h", 0.428, 0.0329, 0.25], ["O", "12i", 0.057, 0.3437, 0.598]], "relaxed_in": "r²SCAN", "starting_structure": "a calculated one from the Alexandria database"}, "values": {"mean_charges_e": {"Ca": 1.61, "Ta": 2.91, "O": -1.36}, "charges_of_unlike_sites_e": {"O1": -1.43, "O2": -1.33}, "mean_basin_volumes_Å3": {"Ca": 12.2, "Ta": 9.5, "O": 15.6}}, "ground_state": {"method": "r²SCAN", "program": "our DFT code", "energy_above_hull_meV_per_atom": 34, "magnetic_order": "none"}, "notes_on_the_results": {"notes": ["The remaining notes are on the crystal's structure and ground state.", "The crystal's relaxation began in space group P-3 with 30 atoms in the primitive cell, and ended within 0.03 Å of the higher symmetry of space group P6_3/m.", "The crystal lies 34 meV per atom above another structure of this formula, one from the Materials Project in space group P2_1/c."]}, "run_times": {"this_property": ["Our DFT code, r²SCAN single point with Bader charges (30 atoms, 96 k-points): 11 s on 16 vCPUs (AMD EPYC)."]}}